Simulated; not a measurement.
{"formula": "ScIrIn5", "space_group": "P4/mmm", "property": "optical response and colour of a metal", "method": {"name": "r²SCAN", "program": "dft", "known_error": "In our tests on 21 metals, its reflectance near 633 nm missed the measured one by 4 percentage points in the median, but by 19 to 28 in copper, TiN and AuAl₂, and in an earlier test by 38 in VN."}, "notes": ["The spectrum is that of independent particles, without local fields or spin–orbit coupling. The free electrons' damping isn't calculated, but taken as 0.1 eV. The transitions between bands are smeared by 0.1 eV, and their lifetimes, which would smooth peaks and dips, are left out.", "A reflectance is a flat surface's at normal incidence, and the colour is that of its mirror reflection in daylight. They and ε are means over polarisations. The film is free-standing and has that mean ε, and the sunlight is AM1.5G. The sphere is far smaller than the wavelength, and a value for a range is a mean over photon energy. The dip is the lowest clear local minimum from 390 to 750 nm, and its place is only rough.", "The lowest plasmon is taken as the first energy at which ε₁ rises through zero with an ε₂ under 2, or under 5 if that zero is sharp. The strongest peak of energy loss can lie far higher. Over 8 eV ε₁ often grazes zero, so the plasmon can be many eV wide, and another zero could have counted. Its energy hasn't been tested against measurement."], "structure": {"cell": {"a": 4.589, "c": 7.289}, "sites": [["Sc", "1a", 0, 0, 0], ["Ir", "1b", 0, 0, 0.5], ["In", "1c", 0.5, 0.5, 0], ["In", "4i", 0, 0.5, 0.2945]], "relaxed_in": "r²SCAN", "starting_structure": "a calculated one from the Alexandria database"}, "values": {"unscreened_plasma_energy_of_free_electrons_eV": 4.63, "least_unscreened_plasma_energy_over_polarisations_eV": 3.95, "polarisation_of_plasmon_and_onset": "across c", "lowest_plasmon_eV": 12.57, "interband_onset_eV": null, "reflectance_percent": {"450 nm": 53, "550 nm": 55, "633 nm": 58, "650 nm": 58}, "permittivity_at_633_nm": {"ε1": -1.0, "ε2": 25}, "dip_in_reflectance": {"wavelength_nm": 500, "reflectance_percent": 50}, "interband_ε2": {"0.5 eV": 37, "0.75 eV": 38, "1 eV": 33, "1.25 eV": 26, "1.5 eV": 25, "2 eV": 24, "3 eV": 15, "5 eV": 7.5}, "plasmonic_quality_−ε1/ε2_at_633_nm": 0.04, "colour_CIELAB": {"L*": 79, "a*": 3, "b*": 2, "C*": 4}, "sunlight_absorbed_by_an_opaque_piece_percent": 41, "daylight_through_a_10_nm_film_percent": 22, "width_of_hyperbolic_range_eV": 0.0, "absorption_of_a_small_sphere_in_water_um2_per_um3": {"400 to 700 nm": 14, "700 to 1350 nm": 5.1}, "mean_interband_ε2_from_800_to_2500_nm": 32}, "ground_state": {"method": "r²SCAN", "program": "dft", "energy_above_hull_meV_per_atom": 0, "magnetic_order": "none"}, "notes_on_the_results": {"notes": ["The free electrons' plasma energy is 4.63 eV (4.9 across c and 4.0 along c). The plasmon is given for light polarised across c, where the crystal conducts best. That polarisation's ε₁ first rises through zero at 2.37 eV, but with an ε₂ of 13 that is too damped to count as a plasmon. The lowest zero that is sharp, or has little loss, is the plasmon at 12.57 eV.", "For light polarised across c, the ε₂ of the transitions between bands is already over 1 at 0.3 eV, the lowest energy that is looked at, so no onset is given. A clear window, in which it stays under 1 just above the plasmon, is looked for only where the plasmon lies under 5 eV.", "At 633 nm, by axis, ε is −2.6 + 21i across c and 2.2 + 33i along c. Depending on the polarisation, it reflects 57% across c and 60% along c, a contrast of 4 points by the unrounded values.", "The absorption of a small sphere of it in water has no strong, clear peak between 0.5 and 5 eV, but rises to 70 μm² per μm³ by 5 eV. The sphere's plasmon needs ε₁ near −3.5 and a small ε₂.", "From 1.12 eV to 2.03 eV, ε₁ is negative for one polarisation and positive for another, and that is the widest of several such stretches. But to count as hyperbolic it has to be larger in size than ε₂ in both, and no such range is 0.05 eV wide. Within that stretch it comes nearest at 1.64 eV, where ε is −2.7 + 23i across c and 9.7 + 31i along c."]}, "run_times": {"this_property": ["r²SCAN single point with independent-particle optics (7 atoms, 384 k-points, 54 empty bands, k·p interpolation between the k-points): 8.2 min on 4 vCPUs (AMD EPYC)."]}}